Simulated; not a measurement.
{"formula": "Ba2Ag2SeSF2", "space_group": "P4mm", "property": "lattice thermal conductivity", "of": {"temperature_K": 300}, "method": {"name": "the phonons' Boltzmann equation with three-phonon, four-phonon and isotope scattering, and wave-like tunnelling between branches, on forces from r²SCAN", "program": "The DFT code, phono3py 4.13 and FourPhonon 1.3, with our own scripts for the force constants", "known_error": "In our tests near 300 K, some in PBEsol, crystals that were too anharmonic for this method or had imaginary modes came out at 0.3 to 4 times the measured value."}, "notes": ["Se and S are ordered here on sites with like surroundings, over which a real sample may mix them at random. The conductivity is the ordered model's. Scattering by disorder is left out, so the disordered alloy's may be several times lower, above all where it mixes unlike masses.", "An element's sites are numbered in the order in which the structure lists them.", "Wavevectors q are in the reciprocal axes of the conventional cell.", "The remaining notes are on the crystal's structure and ground state.", "r²SCAN puts Cu's and Ag's filled d levels too high, so such a compound's gap is typically 0.6 to 1.1 eV too narrow, and can close."], "caution": "Some of these results are doubtful; see the notes after them.", "values": {"conductivity_W_per_m_K": null}, "structure": {"cell": {"a": 4.297, "c": 9.445}, "sites": [["Ag", "2c", 0.5, 0, 0], ["Ba", "1a", 0, 0, 0.3258], ["Ba", "1b", 0.5, 0.5, 0.6508], ["Se", "1a", 0, 0, 0.8144], ["S", "1b", 0.5, 0.5, 0.1718], ["F", "2c", 0.5, 0, 0.4889]], "relaxed_in": "r²SCAN", "starting_structure": "a calculated one from the Open Quantum Materials Database"}, "ground_state": {"method": "r²SCAN", "program": "dft", "energy_above_hull_meV_per_atom": 2, "magnetic_order": "none"}, "notes_on_the_results": {"notes": ["The conductivity isn't settled, since at 300 K the calculated widths of its phonons are on average 8.8% of their frequencies, and we trust this perturbation theory only up to 8%. Without four-phonon scattering, whose calculated rates are unsure once they are so high, the mean width would be 5.2%. The fitted force constants give no imaginary phonon.", "The solution itself came to 0.93 W/(m K), as a mean over directions. That and the figures below may be far off, and count as no values. In our tests, crystals that were too anharmonic mostly came out at 0.4 to 0.9 times their measured conductivities, but CuI at 4 times. The force constants were fitted to the forces in 140 randomly displaced supercells, with Born charges found by perturbation theory with r²SCAN.", "By direction, the solution came to 1.11 W/(m K) in the plane of a and b, and 0.57 along c.", "The heat capacity is 1.82 MJ/(m³ K). In displacements as large as classical thermal motion's, the cubic forces are 25% of the harmonic ones. The strongest bonds set that figure, which says little of a loosely held atom. Over all the modes, most of which carry little heat, the phonons' widths are on average 8.8% of their frequencies, and would be 5.2% without four-phonon scattering. Four-phonon collisions make 28% of the scattering of those that carry the heat.", "Half of the heat is carried by phonons below 45 cm⁻¹, and nine tenths below 229, in a spectrum that reaches 344. Half is carried by free paths of over 3.8 nm, in modes that hold 2.3% of the heat capacity. Half is carried by phonons that are faster than 1.7 km/s, and half by those that live longer than 2.8 ps. These medians follow whichever modes still carry the heat, so more scattering can raise them.", "By frequency, in steps of 50 cm⁻¹ from zero, the shares of the heat are 53, 23, 6, 2, 10 and 5%, with 1% above 300. By branch, counted from the lowest at each wavevector, the first 6 carry 15, 16, 22, 1, 3 and 0%, and the other 18 together 42%.", "These are the 8 modes with the largest shares of the heat on this mesh of 1,183 wavevectors, each with its number of equivalent wavevectors, its frequency, speed and lifetime, and their joint share: branch 3 at q = (0, 0, 1/7), ×2, 17 cm⁻¹, 3.4 km/s, 60 ps, 5.5%; branch 3 at q = (1/13, 0, 0), ×4, 24 cm⁻¹, 3.8 km/s, 18 ps, 5.2%; branch 1 at q = (1/13, 0, 1/7), ×8, 14 cm⁻¹, 1.8 km/s, 38 ps, 3.9%; branch 3 at q = (1/13, 0, 1/7), ×8, 30 cm⁻¹, 3.5 km/s, 8.3 ps, 3.4%; branch 2 at q = (1/13, 0, 0), ×4, 13 cm⁻¹, 2.2 km/s, 19 ps, 1.9%; branch 3 at q = (1/13, 1/13, 0), ×4, 31 cm⁻¹, 3.3 km/s, 8.8 ps, 1.7%; branch 1 at q = (1/13, 1/13, 1/7), ×8, 18 cm⁻¹, 1.9 km/s, 14 ps, 1.6%; branch 3 at q = (1/13, 1/13, 1/7), ×8, 36 cm⁻¹, 3.1 km/s, 5.0 ps, 1.4%. The modes nearest Γ also stand for the longer waves that the mesh misses, so their shares, and those of the lowest frequencies, depend on the mesh. The four-phonon rates are sampled at random, so the lifetime and share of a mode that is scattered mostly that way can be far off.", "It would be 50% higher without four-phonon scattering, the same with one isotope of each element, and 1% lower by relaxation times, which treat every collision as resisting the flow. Tunnelling between modes gives 16% of it, or 0.15 W/(m K), which is left out of the shares of the heat above. Our own correction for the longest sound waves, which phono3py's mesh samples poorly, gives 9% of the conductivity. In grains of 100 nm, whose walls scatter every phonon, it is 0.81 W/(m K), or 87% as much. That includes 0.15 W/(m K) of tunnelling, which was calculated again with the walls' scattering added to the modes' widths. Of the heat in those grains, tunnelling aside, half is carried below 58 cm⁻¹ and nine tenths below 236, and the lowest three branches carry 46%. With tunnelling, the conductivity within such a grain is 1.00 W/(m K) along a, 1.00 along b and 0.42 along c. Tunnelling isn't calculated again for the mean values without four-phonon scattering and with one isotope of each element, but is held at 0.15 W/(m K).", "By the fitted force constants, the lowest optical mode at Γ is 46 cm⁻¹, moving the atoms mostly perpendicular to c, with 65% of its kinetic energy on Ag and 29% on Ba (15% on Ba2 and 13% on Ba1); and the lowest mode of the waves that double the cell, at Z, is 31 cm⁻¹, moving the atoms mostly perpendicular to c, with 87% of its kinetic energy on Ag. Under 40 cm⁻¹ the fit can be off by tens of cm⁻¹, and can hide a weak instability. A mode can be low because its atoms are heavy, so these shares needn't show which atom is held most loosely.", "At 300 K its phonons are strongly damped. Heat then also shifts their frequencies, which is left out, and can change the value by a third or more.", "A separate calculation of its harmonic spectrum, by frozen waves, found no imaginary mode at its own wavevectors."]}, "run_times": {"this_property": ["Drawing of randomly displaced supercells: 1 s on 4 vCPUs (AMD EPYC).", "r²SCAN single point, 68 runs: from 8 s (40 atoms, 8 k-points) to 30 s (40 atoms, 3×3×3 k-mesh) on 16 vCPUs (AMD EPYC), summing to 13 min.", "r²SCAN single point, 76 runs: from 15 s (24 atoms, 12 k-points) to 31 s (32 atoms, 12 k-points) on 4 vCPUs (AMD EPYC), summing to 27 min.", "r²SCAN DFPT permittivity and Born charges with their ground state (8 atoms, 100 k-points, further k-points of its own for the field's response): 15 s on 16 vCPUs (AMD EPYC).", "phono3py and FourPhonon, phonon Boltzmann transport with three-phonon scattering and randomly sampled four-phonon processes, after a fit of force constants to given forces (8 atoms, 1,183 three-phonon q-points): 2.8 min on 16 vCPUs (AMD EPYC).", "Together these used 6.1 vCPU-hours."]}}